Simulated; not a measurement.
{"formula": "Ni2HfAl", "space_group": "Fm-3m", "property": "plasma frequency and Fermi velocity", "method": {"name": "r²SCAN", "program": "The DFT code and BoltzTraP2 26.3.1", "known_error": "In our tests on 28 metals, its plasma frequencies missed the measured ones by 13% in the median and were mostly too high, most of all in the magnets Fe and FeSn, at 1.7 and 2.6 times the measured."}, "notes": ["BoltzTraP2 interpolated the bands from 120 irreducible k-points. The sums over the Fermi surface are at 300 K, without spin–orbit coupling. The plasma frequency is Drude's, unscreened. All electrons are taken to have one mean free path λ, which isn't calculated. Correlations that make electrons heavier are left out.", "The remaining notes are on the crystal's structure and ground state.", "A real form can lie above another if it is made at high pressure or temperature. DFT can also misrank two forms, as r²SCAN puts rutile above anatase, and hcp Co above bcc."], "values": {"plasma_frequency_eV": 4.79, "rms_fermi_velocity_1e5_m_per_s": 4.25, "resistivity_times_mean_free_path_1e-16_ohm_m2": 9.41}, "structure": {"cell": {"a": 6.042}, "sites": [["Ni", "8c", 0.25, 0.25, 0.25], ["Hf", "4a", 0, 0, 0], ["Al", "4b", 0.5, 0.5, 0.5]], "relaxed_in": "r²SCAN", "starting_structure": "a calculated one from the Materials Project"}, "ground_state": {"method": "r²SCAN", "program": "dft", "energy_above_hull_meV_per_atom": 17, "magnetic_order": "none"}, "notes_on_the_results": {"notes": ["The remaining notes are on the crystal's structure and ground state.", "The crystal lies 17 meV per atom above another structure of this formula, one from Alexandria in space group P6_3/mmc."]}, "run_times": {"this_property": ["r²SCAN single point with band energies, 3 runs (4 atoms, 9×9×9 k-mesh): from 3 s (bands at 56 k-points) to 10 s (bands at 320 k-points) on 4 vCPUs (AMD EPYC), summing to 16 s.", "BoltzTraP2, band interpolation and Boltzmann transport, 2 runs (4 atoms, 3 bands): 4 s (56 irreducible k-points) and 4 s (120 irreducible k-points) on 4 vCPUs (AMD EPYC).", "Together these used 96 vCPU-seconds."]}}